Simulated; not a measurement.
{"film": "amorphous In–Ga–Zn oxide (In:Ga:Zn = 4:2:3)", "defect": "two H in an oxygen vacancy", "method": "Plane-wave PAW DFT in VASP 6.6.1, with the potentials In_d, Ga_d_GW, Zn, O and H, at 450 eV, in a periodic amorphous cell of about 72 metal atoms, made self-consistent at the one k-point (¼, ¼, ¼). Each run begins with a rough one in PBEsol, which in a charged cell gives a BRMIX warning, as it starts from neutral atoms. Every run is a single point at a structure that r²SCAN relaxed in our DFT code, in a cell that a learned potential had quenched. A defect's structure is a minimum from a search about one site. It needn't be the lowest there, nor its charge the stable one. The cell has one defect for about 100 O, and a uniform background cancels any charge. Its O are matched to the perfect film's by the least movement, which also names any vacant site, and a distance from the defect is from the nearest of that site and its H. r²SCAN and LAK are meta-GGAs, and HSE06 is a screened hybrid. A shift is a core electron's binding energy, as XPS sees it, less its element's mean in the perfect cell. An initial-state shift has no hole, and is that of the depth of r²SCAN's 1s level, for the metals too. A shift with the hole comes from the cost in total energy of taking an electron from one atom's O 1s, In 3d, Ga 2p or Zn 2p shell and out of the cell, while the valence electrons relax, without spin, and the atoms and the other core electrons are held. That cost less the 1s level's depth is set against its mean over eight O, or two atoms of that metal, drawn at random from the perfect cell, and the difference is added to the initial-state shift. A defect's cell is aligned with the perfect one on the levels of the half of the atoms that lie furthest from the defect. The atoms described are any hydroxyl's O, the nearest metal to any H on metal and, where electrons are trapped, the nearby metal or pair of metals whose spheres gain most s electrons in r²SCAN. Beside an H, those must also match the metals that hold the electrons in our DFT code. If that leaves no O or no metal, the most changed one is added, which is that within 4 Å whose 1s level the defect moves most, up or down. In, Ga and Zn count as bonded to O within 2.65, 2.35 and 2.5 Å, and to H within 2.45, 2.2 and 2.25, and H to O within 1.3.", "film's_making": "The film is modelled by 6 cubic, periodic and stoichiometric cells of 168 atoms, with no surface and no hydrogen of their own. A learned potential cooled each from a melt, at 10 K/ps from 1,900 to 700 K, at no pressure. 2 more of this film's cells were dropped for beginning to crystallise. r²SCAN relaxed the cells to zero pressure, though a cube keeps a shear stress of about 1 GPa, and aged them: it put a vacancy (neutral, and +2) or a proton at each O, or a hydride beside each metal atom, relaxed, undid that and relaxed again, and kept any form that was over 0.04 eV lower with no O–O or metal–metal bond. A wider search can still find lower ones. A sputtered or ALD film isn't made so, and its structure may differ.", "known_errors": "An initial-state shift can have the wrong sign beside a defect: in our first 450 or so defects, r²SCAN's hole added 0.4 to 1.0 eV at a hydroxyl, and took 0.3 to 1.0 eV from a metal with trapped electrons, 0.2 ± 0.1 from a hydride's metal and 0.1 ± 0.2 from an O beside a vacancy. Beside a charged defect that was alone, with no free carriers, the shifts would be roughly 0.2 eV higher for each positive charge and lower for each negative one, which can be 100% of them, and that isn't added. The few drawn atoms leave the zero of the shifts with a hole unsure by about 0.04 eV, or 8% of a shift of 0.5 eV. In five defects' cells, a cutoff of 600 eV or four k-points moved r²SCAN's shifts by at most 0.01 eV, or 2% of their mean size. Between gases, such shifts were within about 5% of those of PySCF with all electrons, though each metal had only two or three gases. No larger cell was tried, and no second code has repeated a film.", "lab_check": "Against hydroxyls' measured O 1s shifts in eight crystalline hydroxides and oxyhydroxides, r²SCAN's were 14% (0.16 eV) off on average, mostly too small, which passes our bar of 25%. LAK's and HSE06's were 12% off. In amorphous InGaZnO₄, ZnGa₂O₄ and ZnAl₂O₄, seven separations of O 1s from a metal's line, less the same in that metal's own oxide, were 92% (0.23 eV) off in r²SCAN, which misses that bar, though the sources themselves scatter by 0.1 to 0.3 eV. The shifts of metal–metal bonds in GaSe and InSe had the right sign and were 33% too small, but are too few for a test. No shift at a vacancy or a hydride was checked.", "series": "XPS shifts: pairs of H in oxygen vacancies in amorphous In–Ga–Zn oxide (In:Ga:Zn = 4:2:3)", "cell": {"name": "cell 6, site 152", "atoms_with_no_defect": "In32 Ga16 Zn24 O96", "side_Å": 13.03, "film's_density_g/cm³": 6.04}, "charge": "0", "hydrogen_is": "two H on metals", "metals_about_the_vacant_site_in_the_perfect_film": "InGaZn2", "atoms_within_4_Å_of_the_defect_or_described_below,_by_their_numbers_in_this_cell,_xyz_in_Å": "the vacant site: -0.19 -1.15 1.95; H 167: 0.00 0.00 0.00; H 168: -0.48 -1.51 2.03; Ga 45: 0.09 -1.48 0.46; Zn 59: -1.93 -0.41 2.28; Zn 56: 0.02 -3.54 3.20; O 98: -1.85 0.86 -1.34; O 140: -0.77 1.16 2.72; In 10: -0.11 0.54 -2.45; In 26: 1.29 0.53 3.10; O 110: 2.15 0.46 1.25; O 135: 1.82 0.14 -1.76; In 24: 1.85 1.80 -0.31; O 122: -1.16 -2.32 -0.66; O 153: -0.88 -4.18 1.67; O 146: 1.62 -2.50 0.37; O 77: 0.23 -0.50 4.59; O 88: 1.72 -2.72 3.60; O 141: -3.14 -0.72 0.82; O 116: 0.28 2.67 -1.47; O 139: -3.26 -1.56 3.45; In 28: -2.74 -0.97 -1.26; Zn 70: 2.76 -2.85 1.97; O 126: -1.27 -3.60 4.63; O 102: -1.26 -1.14 -3.12; In 15: -1.90 2.86 -1.22; In 8: -2.18 -4.06 0.03; In 1: -1.27 0.73 5.18; O 145: 1.58 3.45 0.97; In 12: -3.17 -3.74 3.90", "atoms": [{"line": "O 1s of atom 98", "is": "the most changed O within 4 Å", "neighbours_(and_how_many_O_each_metal_has)": "In at 2.00 Å (5 O), In at 2.04 Å (5 O), In at 2.10 Å (5 O)", "from_the_defect_Å": 2.44, "in_the_perfect_film": "In at 2.09 Å (5 O), In at 2.15 Å (5 O), In at 2.21 Å (5 O), Zn at 2.35 Å (4 O)", "moved_from_there_Å": 0.69, "initial-state_shift_in_r²SCAN_eV": -0.53, "of_which_the_change_from_the_perfect_film_eV": -0.86, "shift_with_the_hole_eV": {"r²SCAN": -0.53, "LAK": -0.55, "HSE06": -0.51}}, {"line": "Ga 2p of atom 45", "is": "the nearest metal to an H on metal", "neighbours": "O at 1.84 and 1.88 Å; H at 1.56 and 1.67 Å; nearest metal Zn at 2.93 Å", "from_the_defect_Å": 1.55, "in_the_perfect_film": "O at 1.79, 1.82, 1.84 and 1.89 Å; nearest metal Zn at 2.81 Å", "moved_from_there_Å": 1.02, "initial-state_shift_in_r²SCAN_eV": 0.26, "of_which_the_change_from_the_perfect_film_eV": 0.31, "shift_with_the_hole_eV": {"r²SCAN": -0.08, "LAK": -0.08, "HSE06": -0.1}}], "other_atoms_within_4_Å": {"columns": "the atom (and its neighbours), its distance from the defect in Å, its initial-state shift in r²SCAN, and the change in that from the perfect film, in eV", "rows": ["Zn 59 (3 O and 1 H, was 4 O) 1.84 0.82 0.30", "Zn 56 (4 O, was 5 O) 2.40 -0.30 -0.17", "O 140 (In3Zn) 2.51 0.38 -0.13", "In 10 (5 O) 2.51 -0.12 -0.20", "In 26 (5 O, was 6 O) 2.52 0.04 0.11", "O 110 (In2Zn) 2.53 -0.11 0.21", "O 135 (In3) 2.53 -0.35 -0.03", "In 24 (5 O) 2.60 -0.19 0.02", "O 122 (In2GaZn) 2.67 0.09 -0.10", "O 153 (InGaZn, was InGa2Zn) 2.73 -0.49 -0.50", "O 146 (InGaZn) 2.76 0.22 -0.05", "O 77 (In3, was In3Zn) 2.76 -0.17 -0.20", "O 88 (InZn3) 2.96 -0.27 0.14", "O 141 (In2Zn) 3.03 -0.45 -0.10", "O 116 (In3Zn) 3.06 0.07 -0.23", "O 139 (In2GaZn, was In2Ga) 3.13 0.07 0.27", "In 28 (5 O) 3.17 -0.11 -0.29", "Zn 70 (4 O) 3.40 -0.25 -0.01", "O 126 (In2Zn) 3.43 -0.48 -0.19", "O 102 (In2Zn2) 3.55 0.01 -0.32", "In 15 (5 O) 3.64 -0.10 -0.41", "In 8 (6 O, was 5 O) 3.67 -0.23 -0.11", "In 1 (5 O) 3.89 0.01 -0.10", "O 145 (InGaZn) 3.92 -0.18 -0.09", "In 12 (5 O) 3.97 0.30 0.17"]}, "initial-state_shifts_in_r²SCAN_of_the_cell's_95_O": {"mean_change_from_the_perfect_film_of_the_15_within_4_Å_eV": -0.15, "greatest_eV": {"here": 0.68, "at_the_same_sites_in_the_perfect_film": 0.78}, "number_over_+0.8_eV": {"here": 0, "at_the_same_sites_in_the_perfect_film": 0}}, "mean_seconds_for_one_hole_on_16_vCPUs,_with_the_last_two_starting_from_r²SCAN's_orbitals": {"the start in PBEsol": 376, "r²SCAN": 617, "LAK": 746, "HSE06": 3178}, "run_times": ["r²SCAN ground state, with core levels and field gradients, in VASP, 2 runs (168 to 169 atoms): 496 to 767 s each on 16 vCPUs (AMD EPYC, Intel Xeon).", "single points with a core hole in r²SCAN, then LAK, then HSE06, in VASP, 2 runs (169 atoms): 3,836 to 6,000 s each on 16 vCPUs (AMD EPYC).", "LAK ground state, with core levels and field gradients, in VASP (169 atoms): 1,201 s on 16 vCPUs (AMD EPYC).", "HSE06 ground state, with core levels and field gradients, in VASP (169 atoms): 3,901 s on 16 vCPUs (AMD EPYC)."]}